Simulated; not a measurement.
{"film": "amorphous In–Ga oxide (In:Ga = 1:1)", "defect": "an oxygen vacancy", "method": "Plane-wave PAW DFT in VASP 6.6.1, with the potentials In_d, Ga_d_GW, Zn, O and H, at 450 eV, in a periodic amorphous cell of about 72 metal atoms, made self-consistent at the one k-point (¼, ¼, ¼). Each run begins with a rough one in PBEsol, which in a charged cell gives a BRMIX warning, as it starts from neutral atoms. Every run is a single point at a structure that r²SCAN relaxed in our DFT code, in a cell that a learned potential had quenched. A defect's structure is a minimum from a search about one site. It needn't be the lowest there, nor its charge the stable one. The cell has one defect for about 100 O, and a uniform background cancels any charge. Its O are matched to the perfect film's by the least movement, which also names any vacant site, and a distance from the defect is from the nearest of that site and its H. r²SCAN and LAK are meta-GGAs, and HSE06 is a screened hybrid. A shift is a core electron's binding energy, as XPS sees it, less its element's mean in the perfect cell. An initial-state shift has no hole, and is that of the depth of r²SCAN's 1s level, for the metals too. A shift with the hole comes from the cost in total energy of taking an electron from one atom's O 1s, In 3d, Ga 2p or Zn 2p shell and out of the cell, while the valence electrons relax, without spin, and the atoms and the other core electrons are held. That cost less the 1s level's depth is set against its mean over eight O, or two atoms of that metal, drawn at random from the perfect cell, and the difference is added to the initial-state shift. A defect's cell is aligned with the perfect one on the levels of the half of the atoms that lie furthest from the defect. The atoms described are any hydroxyl's O, the nearest metal to any H on metal and, where electrons are trapped, the nearby metal or pair of metals whose spheres gain most s electrons in r²SCAN. Beside an H, those must also match the metals that hold the electrons in our DFT code. If that leaves no O or no metal, the most changed one is added, which is that within 4 Å whose 1s level the defect moves most, up or down. In, Ga and Zn count as bonded to O within 2.65, 2.35 and 2.5 Å, and to H within 2.45, 2.2 and 2.25, and H to O within 1.3.", "film's_making": "The film is modelled by 8 cubic, periodic and stoichiometric cells of 180 atoms, with no surface and no hydrogen of their own. A learned potential cooled each from a melt, at 10 K/ps from 1,900 to 700 K, at no pressure. r²SCAN relaxed the cells to zero pressure, though a cube keeps a shear stress of about 1 GPa, and aged them: it put a vacancy (neutral, and +2) or a proton at each O, or a hydride beside each metal atom, relaxed, undid that and relaxed again, and kept any form that was over 0.04 eV lower with no O–O or metal–metal bond. A wider search can still find lower ones. A sputtered or ALD film isn't made so, and its structure may differ.", "known_errors": "An initial-state shift can have the wrong sign beside a defect: in our first 450 or so defects, r²SCAN's hole added 0.4 to 1.0 eV at a hydroxyl, and took 0.3 to 1.0 eV from a metal with trapped electrons, 0.2 ± 0.1 from a hydride's metal and 0.1 ± 0.2 from an O beside a vacancy. Beside a charged defect that was alone, with no free carriers, the shifts would be roughly 0.2 eV higher for each positive charge and lower for each negative one, which can be 100% of them, and that isn't added. The few drawn atoms leave the zero of the shifts with a hole unsure by about 0.04 eV, or 8% of a shift of 0.5 eV. In five defects' cells, a cutoff of 600 eV or four k-points moved r²SCAN's shifts by at most 0.01 eV, or 2% of their mean size. Between gases, such shifts were within about 5% of those of PySCF with all electrons, though each metal had only two or three gases. No larger cell was tried, and no second code has repeated a film.", "lab_check": "Against hydroxyls' measured O 1s shifts in eight crystalline hydroxides and oxyhydroxides, r²SCAN's were 14% (0.16 eV) off on average, mostly too small, which passes our bar of 25%. LAK's and HSE06's were 12% off. In amorphous InGaZnO₄, ZnGa₂O₄ and ZnAl₂O₄, seven separations of O 1s from a metal's line, less the same in that metal's own oxide, were 92% (0.23 eV) off in r²SCAN, which misses that bar, though the sources themselves scatter by 0.1 to 0.3 eV. The shifts of metal–metal bonds in GaSe and InSe had the right sign and were 33% too small, but are too few for a test. No shift at a vacancy or a hydride was checked.", "series": "XPS shifts: oxygen vacancies in amorphous In–Ga oxide (In:Ga = 1:1)", "cell": {"name": "cell 7, site 74", "atoms_with_no_defect": "In36 Ga36 O108", "side_Å": 13.26, "film's_density_g/cm³": 6.02}, "charge": "0", "metals_about_the_vacant_site_in_the_perfect_film": "In3Ga", "atoms_within_4_Å_of_the_defect_or_described_below,_by_their_numbers_in_this_cell,_xyz_in_Å": "the vacant site: 0.00 0.00 0.00; Ga 64: -0.21 1.54 -0.24; In 21: 0.88 0.07 1.89; In 25: 1.26 -0.33 -2.24; O 122: 1.29 1.64 -1.55; In 6: -1.48 -2.00 0.82; O 74: 0.13 -1.83 1.99; O 174: 0.20 -2.09 -1.71; O 116: -1.83 1.78 -1.25; O 110: -0.86 1.01 2.79; O 176: 2.50 1.50 1.25; O 96: 2.64 -1.25 1.46; O 144: -2.62 -1.82 -0.82; O 163: 0.30 3.23 0.62; O 136: 3.22 -0.45 -1.47; Ga 39: 3.44 1.05 -0.32; O 120: -0.43 -0.37 -3.69; O 171: -3.24 -0.96 1.60; Ga 36: 0.68 -3.74 -1.00", "atoms": [{"line": "O 1s of atom 163", "is": "the most changed O within 4 Å", "neighbours_(and_how_many_O_each_metal_has)": "Ga at 1.83 Å (4 O), Ga at 1.92 Å (4 O), Ga at 1.96 Å (3 O)", "from_the_defect_Å": 3.3, "in_the_perfect_film": "Ga at 1.85 Å (4 O), Ga at 1.88 Å (4 O), Ga at 1.95 Å (4 O)", "moved_from_there_Å": 0.06, "initial-state_shift_in_r²SCAN_eV": 0.73, "of_which_the_change_from_the_perfect_film_eV": -0.35, "shift_with_the_hole_eV": {"r²SCAN": 0.8, "LAK": 0.83, "HSE06": 0.8}}, {"line": "Ga 2p of atom 64", "is": "a metal with a share of the trapped electrons", "neighbours": "O at 1.93, 1.96 and 2.00 Å; nearest metal In at 2.80 Å", "from_the_defect_Å": 1.57, "in_the_perfect_film": "O at 1.85, 1.86, 1.88 and 1.90 Å; nearest metal In at 3.00 Å", "moved_from_there_Å": 0.33, "s_electrons_gained_in_r²SCAN": 0.15, "initial-state_shift_in_r²SCAN_eV": 0.47, "of_which_the_change_from_the_perfect_film_eV": -0.13, "shift_with_the_hole_eV": {"r²SCAN": -0.09, "LAK": -0.1, "HSE06": -0.11}}, {"line": "In 3d of atom 21", "is": "a metal with a share of the trapped electrons", "neighbours": "O at 2.05, 2.18, 2.19, 2.24 and 2.26 Å; nearest metal Ga at 2.80 Å", "from_the_defect_Å": 2.08, "in_the_perfect_film": "O at 2.03, 2.16, 2.16, 2.18, 2.22 and 2.23 Å; nearest metal In at 3.12 Å", "moved_from_there_Å": 0.18, "s_electrons_gained_in_r²SCAN": 0.05, "initial-state_shift_in_r²SCAN_eV": 0.04, "of_which_the_change_from_the_perfect_film_eV": 0.28, "shift_with_the_hole_eV": {"r²SCAN": -0.39, "LAK": -0.42, "HSE06": -0.45}}], "other_atoms_within_4_Å": {"columns": "the atom (and its neighbours), its distance from the defect in Å, its initial-state shift in r²SCAN, and the change in that from the perfect film, in eV", "rows": ["In 25 (5 O, was 6 O) 2.59 0.49 0.26", "O 122 (InGa2) 2.60 0.68 0.24", "In 6 (5 O, was 6 O) 2.63 0.30 0.09", "O 74 (In2Ga) 2.70 0.01 0.27", "O 174 (InGa2) 2.71 0.66 0.26", "O 116 (InGa2) 2.85 0.50 -0.16", "O 110 (In2Ga) 3.09 -0.49 -0.13", "O 176 (In2Ga2, was InGa2) 3.18 0.53 -0.12", "O 96 (In3) 3.27 -0.90 -0.14", "O 144 (In2Ga) 3.29 -0.07 0.17", "O 136 (In3Ga) 3.57 0.68 0.04", "Ga 39 (4 O) 3.61 0.50 0.03", "O 120 (In2Ga2) 3.74 0.64 0.07", "O 171 (In3Ga) 3.74 0.10 0.06", "Ga 36 (4 O) 3.93 0.10 0.10"]}, "initial-state_shifts_in_r²SCAN_of_the_cell's_107_O": {"mean_change_from_the_perfect_film_of_the_12_within_4_Å_eV": 0.02, "greatest_eV": {"here": 0.86, "at_the_same_sites_in_the_perfect_film": 1.08}, "number_over_+0.8_eV": {"here": 1, "at_the_same_sites_in_the_perfect_film": 2}}, "mean_seconds_for_one_hole_on_16_vCPUs,_with_the_last_two_starting_from_r²SCAN's_orbitals": {"the start in PBEsol": 259, "r²SCAN": 410, "LAK": 554, "HSE06": 2695}, "run_times": ["r²SCAN ground state, with core levels and field gradients, in VASP, 2 runs (179 to 180 atoms): 503 to 663 s each on 16 vCPUs (AMD EPYC).", "single points with a core hole in r²SCAN, then LAK, then HSE06, in VASP, 3 runs (179 atoms): 3,473 to 4,353 s each on 16 vCPUs (AMD EPYC, Intel Xeon).", "LAK ground state, with core levels and field gradients, in VASP (179 atoms): 1,135 s on 16 vCPUs (AMD EPYC).", "HSE06 ground state, with core levels and field gradients, in VASP (179 atoms): 2,699 s on 16 vCPUs (AMD EPYC)."]}